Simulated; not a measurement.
{"formula": "Hf", "space_group": "P6_3/mmc", "property": "sound speeds, the Debye temperature, and rough estimates of the thermal conductivity", "method": {"name": "Christoffel's equation for sound, starting from the crystal as relaxed in AM05", "program": "VASP 6.6.1", "run_in": "AM05", "by_quantity": ["Debye temperature, longitudinal speed of sound, transverse speed of sound: AM05, from the elastic constants"], "in_general": "The elastic constants, from strained cells in the ground state's own method, give the speeds and the Debye temperature. Cahill's model gives the conductivity of a glass, and Slack's formula a rough one for the crystal, with no scattering calculated and the anharmonicity guessed from Poisson's ratio. In our test on 51 measured crystals, with r²SCAN's elastic constants, Slack's was typically off by a factor of 2.6, either way. The ground state's own program gives the stresses. Our own scripts fit the elastic constants to them, and apply the published formulas."}, "structure": {"cell": {"a": 3.159, "c": 4.999}, "sites": [["Hf", "2c", "1/3", "2/3", 0.25]], "relaxed_in": "AM05", "starting_structure": "a measured one from the Crystallography Open Database"}, "values": {"longitudinal_sound_speed_of_a_polycrystal_in_km/s": 3.73, "shear_sound_speed_of_a_polycrystal_in_km/s": 2.05, "Debye_mean_of_the_sound_speeds_in_km/s": 2.28, "highest_sound_speed_in_any_direction_in_km/s": 3.89, "lowest_sound_speed_in_any_direction_in_km/s": 1.97, "acoustic_impedance_of_a_polycrystal_in_MRayl": 51.2, "Debye_temperature_from_the_elastic_constants_in_K": 244, "least_lattice_thermal_conductivity_at_300_K_by_Cahill's_model_in_W/(m_K)": 0.54, "lattice_thermal_conductivity_at_300_K_by_Slack's_formula_in_W/(m_K)": null}, "notes_on_the_results": {"notes": ["Sound, from the elastic constants by VASP's AM05: in a polycrystal 3.73 km/s lengthwise and 2.05 in shear, from a bulk modulus of 114 GPa, a shear modulus of 57.5 GPa and a density of 13.72 g/cm³. Its acoustic impedance is 51.2 MRayl.", "The three waves' speeds in km/s are 3.73, 2.06 and 1.97 along a; 3.89, 1.97 and 1.97 along c. Over all directions they range from 1.97 to 3.89.", "Debye temperature: 244 K, from a mean speed of 2.28 km/s, which is over the single crystal's directions and weights the slowest waves most.", "Cahill's model gives 0.54 W/(m K) at 300 K for the conductivity that its lattice would have as a glass, which is roughly the least that it could have.", "In AM05 it is a metal, whose electrons carry and scatter heat, so Slack's estimate is left out."]}, "run_times": {"this_calculation": ["The learned potential PET-OMat, finite-difference Hessian to precondition DFT's relaxation, 4 runs (2 atoms): 1 to 9 s each on 4 vCPUs (AMD EPYC), summing to 19 s.", "VASP, AM05 relaxation in a fixed cell for the elastic constants, 4 runs (2 atoms, 11,492 k-points): from 40 s (1 step) to 11 min (3 steps) on 16 vCPUs, summing to 22 min.", "Together these used 6.0 vCPU-hours."]}}